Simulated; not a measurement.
{"material": "amorphous Si₃₆C₂₆N₂₆H₁₂ at 2.905 g/cm³", "family": "covalent amorphous films", "design": {"base": "Si", "second": "C", "second_percent": 26, "third": "N", "third_percent": 26, "fourth": "H", "fourth_percent": 12, "packing": 105}, "nominal_atomic_percent": {"C": 26.0, "H": 12.0, "N": 26.0, "Si": 36.0}, "method": "One cell of this glass, which learned potentials quenched from the melt and DFT then relaxed. One cell's values scatter about the glass's. Springs hindered gas molecules from forming while it was hot, and where there is Si they also hinder any O from bonding to C or H. The density is an input. So fast a quench leaves far more dangling bonds than a real film has, and the composition may really crystallise or unmix. VASP then calculated the cells in r²SCAN+rVV10 at one k-point, without spin. A cell counts as relaxed if no force is over 0.15 eV/Å. A learned potential proposes how the ions follow a strain or a field, and directions in which it slides are pinned. That can leave one cell's modulus a fifth too high. The moduli are Voigt's averages, an upper bound. Neighbours are counted within 0.4 Å of the sum of their covalent radii but not across four-membered rings, and their means are over the atoms other than hydrogen. The mean bond length averages each kind of bond's median, and leaves out bonds to hydrogen. The formation energy is from the elements' crystals and molecules, whose runs had their own cutoff and k-meshes, with no correction. The electrons' responses are plain r²SCAN's. The spectrum is of independent electrons on a finer mesh, with the empty bands raised by HSE06's shift. The index is at 633 nm, from ε∞ in a finite field, with that spectrum's dispersion. A defect's absorption can pull a cell's index below √ε∞.", "check_against_measurements": {"summary": "Against measurements on deposited films, at their measured densities, this method's mean error, and its root-mean-square error in a change, were: Young's modulus 15% high and 31% (9 cases, and 4 with no value); index 31% high and 76% (10 cases, and 7 with no value); dielectric constant κ 4% low and 23% (13 cases, and 1 with no value). Over amorphous materials of all sorts, they were 1% high and 2% for 50 bond lengths, and 1% high and 13% for 53 coordination numbers. The index did no better than predicting no change. No formation energy or thermal conductivity was compared.", "properties": {"Young's modulus": {"bar": "missed, with an error in a change of 31%, against a bar of 22% and 143% for predicting no change", "least_change_taken_as_resolved": "37%"}, "dielectric constant κ": {"bar": "missed, with an error in a change of 23%, against a bar of 15% and 40% for predicting no change", "least_change_taken_as_resolved": "27%"}, "mean bond length": {"bar": "missed, with an error in a change of 2.7% among films, against a bar of 2% and 22% for predicting no change", "least_change_taken_as_resolved": "4%"}, "mean coordination number": {"bar": "missed, with an error in a change of 13% (15% among films), against a bar of 10% and 69% for predicting no change", "least_change_taken_as_resolved": "17%"}}, "failed": {"refractive index": "an error in a change of 76%, against a bar of 3.5% and 18% for predicting no change"}}, "atoms_in_the_cell": {"C": 28, "H": 14, "N": 28, "Si": 39}, "density_g_per_cm3": 2.905, "youngs_modulus_gpa": 288.572, "mean_coordination": 3.684, "mean_bond_length_angstrom": 1.802, "formation_energy_ev_per_atom": -0.408, "pressure_gpa": -0.409, "static_dielectric_constant": 9.726, "refractive_index": 2.432, "bulk_modulus_gpa": 174.15, "shear_modulus_gpa": 117.897, "electronic_dielectric_constant": 5.595, "hse06_gap_between_levels_at_gamma_ev": 1.59, "failures": [], "structure_from_the_learned_potential": {"cubic_cell_side_angstrom": 10.166, "positions_angstrom": {"C": [[9.212, 5.96, 0.359], [6.388, 3.69, 0.564], [9.516, 7.199, 9.599], [8.877, 1.667, 6.004], [1.7, 7.42, 7.225], [2.335, 9.552, 8.95], [5.857, 3.894, 8.054], [0.034, 8.576, 4.883], [6.39, 8.317, 9.602], [5.273, 1.449, 5.916], [1.983, 6.073, 7.056], [4.906, 8.091, 5.805], [8.338, 1.667, 8.825], [2.995, 0.016, 10.156], [5.779, 5.373, 4.582], [3.738, 7.2, 9.489], [4.871, 6.341, 4.06], [1.6, 0.355, 5.994], [4.504, 2.791, 3.25], [7.54, 9.3, 9.896], [4.418, 8.803, 6.882], [3.599, 2.933, 0.097], [2.824, 7.469, 4.347], [4.217, 7.261, 4.841], [2.167, 1.472, 5.004], [9.792, 9.487, 7.686], [4.147, 5.885, 10.148], [6.619, 5.242, 7.808]], "H": [[4.47, 6.14, 3.07], [5.96, 5.65, 5.622], [1.553, 8.896, 9.374], [6.881, 5.673, 8.785], [3.524, 9.356, 0.478], [3.059, 7.66, 0.034], [5.948, 5.999, 7.392], [5.951, 8.243, 5.529], [5.689, 8.849, 8.965], [1.33, 7.438, 0.465], [1.206, 5.329, 6.93], [2.995, 5.684, 7.134], [7.152, 10.152, 0.285], [6.762, 7.534, 8.934]], "N": [[9.146, 4.187, 8.261], [3.063, 3.061, 7.366], [5.425, 1.197, 8.758], [8.091, 4.629, 2.59], [0.851, 1.966, 8.695], [1.561, 6.814, 1.238], [6.672, 6.711, 1.64], [1.516, 4.58, 9.588], [1.713, 9.297, 2.453], [8.286, 4.428, 5.417], [1.84, 1.817, 2.071], [9.23, 6.59, 6.632], [7.953, 6.904, 4.12], [9.623, 3.11, 0.749], [7.024, 9.38, 2.776], [4.228, 9.991, 3.623], [4.512, 8.35, 1.854], [0.029, 0.129, 0.52], [10.075, 3.083, 3.593], [0.505, 3.432, 6.348], [5.37, 0.981, 1.333], [7.594, 2.015, 2.595], [2.697, 4.483, 4.89], [2.454, 4.685, 2.242], [9.313, 8.101, 2.071], [0.341, 6.073, 3.653], [9.719, 0.512, 3.331], [7.039, 9.942, 6.964]], "Si": [[2.04, 5.625, 3.749], [0.914, 1.686, 3.524], [9.466, 3.199, 5.177], [2.457, 5.461, 0.689], [1.658, 0.33, 1.219], [8.9, 3.152, 2.33], [1.771, 8.521, 5.572], [5.275, 7.351, 0.642], [8.133, 10.089, 8.28], [3.235, 8.686, 3.012], [9.942, 4.48, 9.781], [10.006, 7.595, 7.877], [8.352, 5.155, 7.049], [9.887, 10.152, 5.92], [4.43, 4.051, 4.668], [9.565, 2.6, 7.591], [7.519, 5.222, 4.089], [7.589, 7.762, 2.679], [3.067, 3.072, 1.976], [2.092, 3.167, 5.908], [3.197, 8.185, 8.071], [0.011, 6.495, 1.948], [2.286, 3.147, 8.937], [5.377, 9.758, 2.355], [7.919, 0.57, 3.471], [9.702, 1.643, 10.006], [1.236, 0.351, 7.862], [4.904, 4.251, 9.748], [4.363, 1.244, 10.104], [4.759, 3.085, 6.75], [7.178, 0.953, 5.665], [9.474, 6.942, 4.927], [7.497, 5.275, 1.103], [0.17, 9.104, 3.163], [5.393, 0.194, 7.285], [9.19, 8.766, 0.337], [6.007, 2.47, 2.017], [6.717, 2.526, 9.058], [4.037, 1.295, 4.445]]}}, "structure_relaxed_by_dft": {"cubic_cell_side_angstrom": 10.166, "positions_angstrom": {"C": [[9.191, 5.963, 0.347], [6.392, 3.687, 0.562], [9.489, 7.213, 9.582], [8.858, 1.658, 6.007], [1.701, 7.391, 7.197], [2.328, 9.544, 8.952], [5.859, 3.905, 8.044], [0.036, 8.587, 4.88], [6.39, 8.359, 9.592], [5.29, 1.449, 5.905], [1.982, 6.039, 7.097], [4.926, 8.025, 5.861], [8.34, 1.669, 8.82], [3.01, 0.002, 10.155], [5.764, 5.338, 4.597], [3.806, 7.245, 9.485], [4.883, 6.339, 4.059], [1.606, 0.371, 6.004], [4.495, 2.797, 3.229], [7.542, 9.32, 9.909], [4.386, 8.827, 6.856], [3.603, 2.921, 0.097], [2.832, 7.468, 4.354], [4.236, 7.249, 4.855], [2.178, 1.469, 4.994], [9.807, 9.496, 7.672], [4.153, 5.875, 0.009], [6.612, 5.262, 7.817]], "H": [[4.492, 6.154, 3.058], [5.929, 5.576, 5.652], [1.527, 8.905, 9.365], [6.9, 5.66, 8.809], [3.531, 9.349, 0.496], [3.069, 7.683, 10.156], [5.94, 6.035, 7.424], [6.003, 8.086, 5.666], [5.659, 8.927, 9.014], [1.33, 7.447, 0.43], [1.202, 5.301, 6.925], [2.973, 5.631, 7.29], [7.162, 0.022, 0.283], [6.743, 7.607, 8.875]], "N": [[9.139, 4.192, 8.245], [3.066, 3.045, 7.371], [5.425, 1.222, 8.75], [8.097, 4.643, 2.591], [0.851, 1.966, 8.705], [1.561, 6.828, 1.208], [6.66, 6.721, 1.627], [1.508, 4.578, 9.576], [1.719, 9.302, 2.463], [8.286, 4.425, 5.416], [1.835, 1.825, 2.057], [9.225, 6.602, 6.61], [7.943, 6.903, 4.111], [9.606, 3.112, 0.743], [7.031, 9.383, 2.784], [4.24, 9.996, 3.619], [4.515, 8.356, 1.854], [0.033, 0.127, 0.515], [10.072, 3.079, 3.593], [0.507, 3.403, 6.345], [5.381, 0.98, 1.332], [7.584, 2.037, 2.615], [2.699, 4.494, 4.9], [2.451, 4.699, 2.242], [9.307, 8.102, 2.069], [0.357, 6.097, 3.634], [9.711, 0.511, 3.306], [7.046, 9.919, 6.972]], "Si": [[2.049, 5.639, 3.747], [0.91, 1.68, 3.515], [9.456, 3.187, 5.175], [2.456, 5.464, 0.671], [1.666, 0.332, 1.211], [8.899, 3.166, 2.329], [1.774, 8.51, 5.59], [5.25, 7.365, 0.606], [8.149, 10.085, 8.284], [3.245, 8.692, 3.017], [9.927, 4.485, 9.773], [9.985, 7.605, 7.864], [8.344, 5.169, 7.04], [9.894, 10.164, 5.915], [4.418, 4.028, 4.654], [9.573, 2.601, 7.598], [7.51, 5.222, 4.089], [7.578, 7.759, 2.668], [3.063, 3.078, 1.966], [2.098, 3.164, 5.908], [3.194, 8.171, 8.061], [0.007, 6.488, 1.923], [2.289, 3.14, 8.943], [5.387, 9.756, 2.354], [7.927, 0.583, 3.465], [9.689, 1.64, 10.009], [1.247, 0.354, 7.872], [4.894, 4.246, 9.744], [4.371, 1.231, 10.106], [4.765, 3.066, 6.76], [7.175, 0.932, 5.67], [9.471, 6.947, 4.904], [7.477, 5.277, 1.105], [0.172, 9.098, 3.156], [5.406, 0.192, 7.292], [9.186, 8.775, 0.34], [5.996, 2.483, 2.01], [6.726, 2.542, 9.062], [4.052, 1.303, 4.439]]}}, "run_times": ["melt and quenches on learned NEPs in LAMMPS, and an anneal on PET-MAD-S 1.6, 6 runs (105 to 111 atoms): 3,077 to 5,247 s each on 4 vCPUs (AMD EPYC, Intel Xeon).", "r²SCAN+rVV10 relaxation in VASP, 6 runs (105 to 111 atoms): 258 to 2,140 s each on 16 vCPUs (AMD EPYC, Intel Xeon).", "r²SCAN response to a field in VASP, with no result, 2 runs: 71 to 163 s each on 16 vCPUs (AMD EPYC).", "r²SCAN+rVV10 elastic constants in VASP, 6 runs (105 to 111 atoms): 693 to 1,879 s each on 16 vCPUs (AMD EPYC).", "HSE06 levels in VASP, 4 runs (109 to 111 atoms): 90 to 592 s each on 16 vCPUs (AMD EPYC, Intel Xeon).", "r²SCAN optical spectrum in VASP, 4 runs (109 to 111 atoms): 359 to 468 s each on 16 vCPUs (AMD EPYC, Intel Xeon).", "r²SCAN response to a field in VASP, 2 runs (109 to 111 atoms): 831 to 1,245 s each on 16 vCPUs (AMD EPYC).", "r²SCAN+rVV10 force constants in VASP, 2 runs (109 to 111 atoms): 754 to 995 s each on 16 vCPUs (AMD EPYC)."]}